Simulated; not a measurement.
{"formula": "C7H7BrN2S", "space_group": "P-1", "property": "band gap", "method": {"name": "HSE06, without phonons or spin–orbit coupling, but for the values that name the coupling", "program": "dft", "known_error": "In our tests on crystals of molecules or rare-gas atoms, HSE06's gap was 2 to 4.6 eV narrower than our G₀W₀'s and 3.8 narrower than one measured band gap, though 0.3 above one edge of absorption."}, "notes": ["HSE06's band edges were sought on its k-mesh, at points where the ground state's bands lie at or near their edges, and where its own levels pointed to a narrower gap. So a place that symmetry doesn't fix is usually taken from those bands, and is only rough.", "Coordinates of k are in the reciprocal axes of the conventional cell."], "structure": {"cell": {"a": 5.342, "b": 8.518, "c": 9.373, "alpha": 102.33, "beta": 92, "gamma": 95.26}, "sites": [["C", "2i", 0.071, 0.2738, 0.0113], ["C", "2i", 0.0955, 0.9466, 0.2431], ["C", "2i", 0.1294, 0.1512, 0.7619], ["C", "2i", 0.1578, 0.8187, 0.9918], ["C", "2i", 0.2158, 0.2616, 0.8908], ["C", "2i", 0.2375, 0.9302, 0.1202], ["C", "2i", 0.3719, 0.2614, 0.5829], ["H", "2i", 0.1113, 0.4052, 0.6777], ["H", "2i", 0.1604, 0.0335, 0.3425], ["H", "2i", 0.2676, 0.8049, 0.8957], ["H", "2i", 0.3278, 0.4983, 0.5811], ["H", "2i", 0.3365, 0.0246, 0.5968], ["H", "2i", 0.3945, 0.3342, 0.8957], ["H", "2i", 0.4141, 1.0053, 0.1256], ["N", "2i", 0.266, 0.3985, 0.6185], ["N", "2i", 0.2797, 0.1363, 0.6393], ["S", "2i", 0.3842, 0.7564, 0.5296], ["Br", "2i", 0.2046, 0.415, 0.1883]], "relaxed_in": "r²SCAN+rVV10", "starting_structure": "a measured one from the Crystallography Open Database"}, "values": {"band_gap_eV": 4.33, "gap_type": "indirect", "valence_top_at": "near k = (−0.36, 0.5, 0.22)", "conduction_bottom_at": "zone-boundary point k = (0.5, 0, −0.5)", "least_direct_gap_eV": 4.39, "least_direct_gap_at": "zone-boundary point k = (0.5, 0, −0.5)", "band_gap_with_spin_orbit_eV": 4.32}, "ground_state": {"method": "r²SCAN+rVV10", "program": "dft", "energy_above_hull_meV_per_atom": 240, "band_gap_eV": 3.51, "magnetic_order": "none"}, "notes_on_the_results": {"notes": ["The gap with spin–orbit coupling is HSE06's, less the 0.01 eV that the coupling takes from the gap in r²SCAN on this structure."]}, "run_times": {"this_property": ["HSE06 single point with band energies (36 atoms, 12 k-points, bands at 5 k-points): 18 s on 16 vCPUs (AMD EPYC).", "r²SCAN single point, 2 runs (36 atoms): 5 s (24 k-points) and 13 s (96 k-points) on 16 vCPUs (AMD EPYC).", "r²SCAN single point with band energies, 3 runs (36 atoms, 24 k-points): from 5 s (bands at 39 k-points) to 15 s (bands at 114 k-points) on 16 vCPUs (AMD EPYC), summing to 28 s.", "r²SCAN+SOC single point with band energies (36 atoms, 24 k-points, with a search for the band edges over many further k-points): 15 s on 16 vCPUs (AMD EPYC).", "Together these used 21 vCPU-minutes.", "Of these, the runs added for a study of the band edges with spin–orbit coupling (methods run: r²SCAN, r²SCAN+SOC) used 16 vCPU-minutes.", "A calculation may also rest on runs that weren't added for it."]}}